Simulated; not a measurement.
{"material": "amorphous Zr₆₁Al₂₃Hf₁₆ oxide", "family": "amorphous high-κ oxides", "design": {"base": "Zr", "second": "Hf", "second_percent": 16, "third": "Al", "third_percent": 23, "fourth": null, "fourth_percent": 0, "nitrogen": 0}, "nominal_atomic_percent": {"Al": 7.97, "Hf": 5.55, "O": 65.34, "Zr": 21.14}, "method": "One cell of this glass, which learned potentials quenched from the melt and DFT then relaxed. One cell's values scatter about the glass's. Springs kept the hot anions from pairing. So fast a quench leaves more disorder than a real glass has, and the composition may really crystallise or unmix. VASP then calculated the cells in r²SCAN+rVV10 at one k-point, without spin. A cell counts as relaxed if no force is over 0.15 eV/Å. A learned potential proposes how the ions follow a strain or a field, and directions in which it slides are pinned. That can leave one cell's modulus a fifth too high. The moduli are Voigt's averages, an upper bound. Neighbours are counted within 1.32 times the cation's usual distance to its three nearest anions, and their means are over the cations. The mean bond length averages each kind of bond's median. The formation energy is from the elements' crystals and molecules, whose runs had their own cutoff and k-meshes, with no correction. The electrons' responses are plain r²SCAN's. The spectrum is of independent electrons on a finer mesh, with the empty bands raised by HSE06's shift. Tauc's line is fitted where α is 30,000 to 200,000 per cm, and no gap is given where it ends well below the cells' lowest transitions. The index is at 633 nm, from ε∞ in a finite field, with that spectrum's dispersion.", "check_against_measurements": {"summary": "Against measurements on dense films and bulk glasses of oxides and oxynitrides, this method's mean error, and its root-mean-square error in a change, were: density 1% low and 5% (45 cases); Young's modulus 18% low and 21% (29 cases); index 1% high and 3% (34 cases); dielectric constant κ 3% low and 37% (76 cases); Tauc gap 13% low and 23% (31 cases, and 1 with no value). Over amorphous materials of all sorts, they were 1% high and 2% for 50 bond lengths, and 1% high and 13% for 53 coordination numbers. No formation energy or thermal conductivity was compared.", "properties": {"density": {"bar": "met", "least_change_taken_as_resolved": "12%"}, "Young's modulus": {"bar": "missed, with an error in a change of 21% (23% among films), against a bar of 11% and 64% for predicting no change", "least_change_taken_as_resolved": "26%"}, "refractive index": {"bar": "missed, with an error in a change of 4.1% among films, against a bar of 3.5% and 19% for predicting no change", "least_change_taken_as_resolved": "7%"}, "dielectric constant κ": {"bar": "missed, with an error in a change of 37% (45% among films), against a bar of 15% and 90% for predicting no change", "least_change_taken_as_resolved": "57%"}, "Tauc gap": {"bar": "missed, with an error in a change of 23%, against a bar of 9% and 39% for predicting no change", "least_change_taken_as_resolved": "26%"}, "mean bond length": {"bar": "missed, with an error in a change of 2.7% among films, against a bar of 2% and 22% for predicting no change", "least_change_taken_as_resolved": "4%"}, "mean coordination number": {"bar": "missed, with an error in a change of 13% (15% among films), against a bar of 10% and 69% for predicting no change", "least_change_taken_as_resolved": "17%"}}}, "known_limit": "In the comparison with measurements, five of nine films with much La or Zr had a calculated κ of 1.6 to 1.8 times the measured one, though two of LaLuO₃ had a third too little. So a rise in κ that comes from adding either may not be real.", "atoms_in_the_cell": {"Al": 8, "Hf": 5, "O": 64, "Zr": 21}, "density_g_per_cm3": 5.819, "youngs_modulus_gpa": 151.314, "mean_coordination": 6.294, "mean_bond_length_angstrom": 2.086, "formation_energy_ev_per_atom": -3.578, "static_dielectric_constant": 20.133, "refractive_index": 2.1, "tauc_gap_ev": 5.114, "bulk_modulus_gpa": 138.236, "shear_modulus_gpa": 57.422, "electronic_dielectric_constant": 4.273, "hse06_gap_between_levels_at_gamma_ev": 5.172, "failures": [], "structure_from_the_learned_potential": {"cubic_cell_side_angstrom": 10.506, "positions_angstrom": {"Al": [[6.763, 2.394, 2.164], [3.874, 1.786, 0.808], [6.629, 10.176, 1.847], [4.974, 9.369, 10.143], [6.824, 0.432, 8.975], [6.331, 7.555, 3.863], [5.392, 5.149, 2.318], [1.452, 2.942, 0.976]], "Hf": [[7.348, 9.59, 6.312], [1.488, 8.545, 3.531], [1.989, 9.556, 10.386], [1.859, 3.627, 8.748], [9.392, 4.219, 2.298]], "O": [[10.014, 7.877, 3.504], [5.077, 4.506, 8.373], [4.906, 1.786, 5.213], [10.131, 5.318, 6.67], [9.262, 2.64, 5.833], [0.873, 4.67, 1.262], [10.029, 7.731, 7.073], [5.741, 0.932, 2.859], [8.074, 0.825, 1.912], [3.198, 10.239, 5.919], [1.506, 0.971, 0.912], [0.252, 2.635, 9.962], [10.131, 0.177, 7.352], [7.088, 5.785, 9.581], [2.004, 4.498, 4.32], [2.831, 10.245, 3.081], [6.409, 10.27, 0.126], [9.085, 7.35, 9.8], [1.146, 6.966, 5.068], [3.575, 8.336, 9.552], [8.464, 1.069, 9.525], [6.685, 6.346, 2.591], [5.757, 9.023, 3.086], [7.806, 6.241, 6.617], [1.537, 8.052, 1.399], [1.981, 4.718, 6.964], [0.63, 2.595, 7.376], [5.494, 9.325, 5.84], [0.073, 2.515, 2.229], [7.392, 1.02, 7.056], [10.446, 9.923, 10.258], [2.898, 2.986, 10.37], [6.634, 3.664, 6.294], [7.842, 8.116, 4.776], [9.736, 4.96, 4.151], [0.168, 5.306, 9.104], [1.015, 7.857, 9.264], [7.789, 9.256, 8.24], [7.901, 8.778, 1.809], [5.645, 3.583, 3.096], [8.253, 3.757, 8.6], [5.936, 2.069, 8.781], [3.308, 7.991, 4.036], [7.843, 3.543, 1.028], [5.547, 2.384, 0.778], [4.262, 4.429, 5.783], [10.477, 10.294, 2.367], [2.978, 7.281, 6.829], [2.597, 5.649, 9.348], [0.746, 10.144, 4.739], [3.793, 0.037, 0.372], [5.64, 7.779, 0.254], [8.062, 2.974, 3.403], [2.165, 10.07, 8.284], [5.288, 7.165, 7.872], [5.208, 5.057, 0.576], [5.3, 10.027, 8.454], [1.808, 2.087, 4.96], [3.903, 5.361, 3.162], [3.028, 2.233, 7.677], [5.377, 6.663, 5.025], [2.932, 2.43, 2.341], [9.229, 6.04, 1.417], [7.96, 0.216, 4.723]], "Zr": [[6.466, 3.703, 9.928], [3.139, 6.205, 4.922], [9.788, 1.088, 0.656], [1.54, 0.687, 6.638], [1.359, 1.071, 3.2], [3.915, 9.002, 7.417], [0.588, 3.857, 5.589], [9.768, 9.063, 8.591], [9.525, 6.721, 5.189], [4.524, 6.345, 9.566], [1.28, 6.539, 7.617], [7.444, 2.269, 5.122], [5.885, 5.624, 6.645], [8.936, 9.576, 3.344], [9.22, 2.089, 7.893], [3.785, 3.377, 4.027], [4.537, 10.286, 4.209], [0.478, 6.47, 0.352], [7.505, 7.077, 0.701], [4.881, 2.692, 7.152], [8.765, 5.724, 8.366]]}}, "structure_relaxed_by_dft": {"cubic_cell_side_angstrom": 10.492, "positions_angstrom": {"Al": [[6.766, 2.386, 2.156], [3.877, 1.785, 0.8], [6.619, 10.154, 1.852], [4.97, 9.348, 10.134], [6.818, 0.418, 8.958], [6.321, 7.537, 3.855], [5.388, 5.129, 2.319], [1.471, 2.941, 0.985]], "Hf": [[7.351, 9.55, 6.308], [1.484, 8.552, 3.519], [1.995, 9.551, 10.369], [1.828, 3.642, 8.751], [9.392, 4.216, 2.286]], "O": [[10.013, 7.874, 3.495], [5.052, 4.49, 8.368], [4.904, 1.781, 5.215], [10.099, 5.312, 6.655], [9.215, 2.64, 5.804], [0.881, 4.662, 1.262], [9.981, 7.73, 7.055], [5.764, 0.933, 2.884], [8.075, 0.815, 1.914], [3.194, 10.224, 5.914], [1.513, 0.974, 0.908], [0.268, 2.656, 9.974], [10.111, 0.175, 7.333], [7.069, 5.778, 9.555], [1.995, 4.505, 4.308], [2.835, 10.237, 3.075], [6.404, 10.252, 0.129], [9.079, 7.344, 9.786], [1.134, 6.965, 5.103], [3.57, 8.325, 9.537], [8.454, 1.065, 9.507], [6.678, 6.327, 2.588], [5.742, 9.005, 3.078], [7.785, 6.243, 6.596], [1.542, 8.049, 1.392], [1.961, 4.713, 6.95], [0.604, 2.598, 7.366], [5.495, 9.303, 5.835], [0.078, 2.512, 2.231], [7.363, 1.003, 7.045], [10.441, 9.915, 10.258], [2.906, 2.979, 10.345], [6.622, 3.649, 6.297], [7.825, 8.109, 4.754], [9.732, 4.956, 4.135], [0.171, 5.301, 9.078], [1.013, 7.859, 9.234], [7.77, 9.25, 8.246], [7.895, 8.759, 1.806], [5.647, 3.57, 3.11], [8.258, 3.754, 8.588], [5.93, 2.061, 8.779], [3.303, 7.988, 4.033], [7.855, 3.522, 1.014], [5.547, 2.38, 0.784], [4.247, 4.421, 5.788], [10.492, 10.271, 2.371], [2.987, 7.262, 6.825], [2.58, 5.646, 9.352], [0.751, 10.141, 4.742], [3.797, 0.034, 0.373], [5.627, 7.761, 0.258], [8.064, 2.978, 3.392], [2.156, 10.07, 8.284], [5.288, 7.156, 7.868], [5.211, 5.046, 0.582], [5.286, 10.018, 8.447], [1.825, 2.1, 4.953], [3.897, 5.343, 3.161], [3.005, 2.231, 7.671], [5.364, 6.651, 5.017], [2.936, 2.429, 2.327], [9.228, 6.033, 1.409], [7.966, 0.211, 4.734]], "Zr": [[6.471, 3.694, 9.915], [3.127, 6.195, 4.918], [9.784, 1.101, 0.646], [1.55, 0.701, 6.641], [1.364, 1.079, 3.197], [3.917, 8.981, 7.403], [0.565, 3.849, 5.58], [9.758, 9.057, 8.591], [9.502, 6.711, 5.172], [4.514, 6.33, 9.56], [1.264, 6.548, 7.574], [7.377, 2.257, 5.081], [5.872, 5.613, 6.639], [8.932, 9.577, 3.336], [9.174, 2.073, 7.839], [3.766, 3.376, 4.037], [4.53, 10.269, 4.214], [0.504, 6.463, 0.344], [7.505, 7.068, 0.696], [4.864, 2.681, 7.162], [8.756, 5.715, 8.348]]}}, "run_times": ["melt and quench on the learned potential PET-MAD-S 1.6 (with VASP's single points, to correct its pressure), 6 runs (98 to 101 atoms): 4,146 to 7,650 s each on 4 vCPUs (AMD EPYC, Intel Xeon).", "r²SCAN+rVV10 relaxation in VASP, 6 runs (98 to 101 atoms): 244 to 600 s each on 16 vCPUs (AMD EPYC, Intel Xeon).", "r²SCAN response to a field in VASP, 4 runs (98 to 101 atoms): 960 to 2,057 s each on 16 vCPUs (AMD EPYC, Intel Xeon).", "r²SCAN+rVV10 force constants in VASP, 4 runs (98 to 101 atoms): 568 to 1,031 s each on 16 vCPUs (AMD EPYC, Intel Xeon).", "r²SCAN+rVV10 elastic constants in VASP, 6 runs (98 to 101 atoms): 828 to 1,338 s each on 16 vCPUs (AMD EPYC, Intel Xeon).", "HSE06 levels in VASP, 4 runs (98 to 101 atoms): 306 to 355 s each on 16 vCPUs (AMD EPYC).", "r²SCAN optical spectrum in VASP, 4 runs (98 to 101 atoms): 718 to 1,359 s each on 16 vCPUs (AMD EPYC)."]}